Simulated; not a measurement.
{"formula": "MnGaTaO6", "space_group": "P4_2nm", "property": "electronic permittivity and Born charges", "method": {"name": "HSE06 perturbation theory, with the ions held, on the structure from r²SCAN+U (U = 1.7 eV on Mn), in its magnetic order", "program": "dft", "known_error": "In our tests of HSE06 on 15 magnetic insulators, beside four in which it gave no value or didn't finish, the electronic permittivity was typically 6% from the measured one, and no crystal's mean error was much over 10%, except in two compounds of Eu, whose values were 20 and 51% too high."}, "notes": ["The indices and the reflectance, at normal incidence, hold well below the gap and above the vibrations, and the polarisability is by Clausius and Mossotti's relation. A single permittivity is a mean over directions, and the single index and the reflectance follow from the mean electronic permittivity. The principal indices are listed lowest first, and the birefringence is their spread.", "Tensors have x along a and y in the plane of a and b, and a Born tensor is that of the atom at its site's listed position, with a row for each direction of the field. An element's sites are numbered in the structure's order.", "The structure's stability wasn't tested in HSE06.", "The values leave out spin–orbit coupling.", "The remaining notes are on the crystal's structure and ground state.", "In our tests on oxides, the gap in r²SCAN with a U missed measured ones by 0.5 eV on average, and was about as often too wide as too narrow.", "r²SCAN+U can choose the wrong magnetic order, or give one to a crystal that really has none."], "caution": "Some of these results are doubtful; see the notes after them.", "structure": {"cell": {"a": 4.565, "c": 8.905}, "sites": [["Mn", "2a", 0, 0, 0], ["Ga", "2a", 0, 0, 0.3319], ["Ta", "2a", 0, 0, 0.6653], ["O", "4c", 0.1912, 0.1912, 0.1617], ["O", "4c", 0.1933, 0.1933, 0.8374], ["O", "4c", 0.2044, 0.2044, 0.5012]], "relaxed_in": "r²SCAN+U (U = 1.7 eV on Mn)", "starting_structure": "a calculated one from the Alexandria database"}, "values": {"electronic_permittivity": 5.59, "refractive_index": 2.36, "principal_refractive_indices": [2.313, 2.313, 2.464], "birefringence": 0.151, "reflectance_below_the_gap": 0.164, "electronic_polarisability_Å3_per_formula_unit": 13.4, "electronic_permittivity_tensor": [[5.35, 0, 0], [0, 5.35, 0], [0, 0, 6.07]], "born_charges_e": [{"site": "Mn", "mean": 4.82, "tensor": [[4.58, -0.96, 0], [-0.96, 4.58, 0], [0, 0, 5.28]]}, {"site": "Ga", "mean": 3.82, "tensor": [[3.72, -0.58, 0], [-0.58, 3.72, 0], [0, 0, 4.03]]}, {"site": "Ta", "mean": 7.36, "tensor": [[6.97, -0.83, 0], [-0.83, 6.97, 0], [0, 0, 8.15]]}, {"site": "O1", "mean": -2.66, "tensor": [[-2.74, -1.51, -0.42], [-1.51, -2.74, -0.42], [-0.61, -0.61, -2.48]]}, {"site": "O2", "mean": -2.57, "tensor": [[-2.02, -0.86, 0.01], [-0.86, -2.02, 0.01], [-0.03, -0.03, -3.67]]}, {"site": "O3", "mean": -2.77, "tensor": [[-2.87, -1.69, 0.73], [-1.69, -2.87, 0.73], [0.5, 0.5, -2.58]]}]}, "ground_state": {"method": "r²SCAN+U", "program": "dft", "energy_above_hull_meV_per_atom": 26, "magnetic_order": "antiferromagnetic"}, "notes_on_the_results": {"notes": ["Where the gap without exact exchange is narrow or closed, as it is here, HSE06's electronic permittivity can be far off."]}, "run_times": {"this_property": ["HSE06 single point (36 atoms, 32 k-points, spin-polarised): 2.7 min on 16 vCPUs (Intel Xeon).", "HSE06 DFPT permittivity and Born charges with their ground state (36 atoms, 32 k-points, further k-points of its own for the field's response, spin-polarised): 16 min on 32 vCPUs (Intel Xeon).", "Together these used 9.3 vCPU-hours."]}}